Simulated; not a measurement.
{"material": "amorphous SiO₂/largely crystalline HfO₂ with an oxide layer of Lu", "family": "dipole layers between amorphous silica and largely crystalline hafnia", "design": {"dopant": "Lu", "codopant": null, "share": 50}, "added_cations_1e14_per_cm2": {"Lu": 7.26}, "method": "Learned potentials made this structure. NEP89 quenched the two films, and PET-MAD relaxed them, and then, with every mass set to 25 u, melted the middle of the stack at 5000 K, held it at 3200 K for 4.5 ps, cooled it to 1400 K in 9 ps and then to 100 K, and relaxed it. r²SCAN at 500 eV (PAW, Γ point, dipole correction) then relaxed it for up to 12 steps, towards 0.12 eV/Å. Atoms tagged 0 stayed where the potentials put them, and those tagged 2 moved as one body. The undoped stacks' and crystalline oxides' values were calculated beforehand in the DFT code, with the same PAW files. A threshold shift is the vacuum step of a blank, which is the same stack with a layer of HfO₂, less this stack's.", "check_against_measurements": "This method missed its check: for six elements, differences between mean shifts were 0.32 V off, where 0.25 was allowed and predicting no change gives 0.44. That supports a large change's direction, and not its size. The other quantities are unchecked. No measured shift was compared for Lu.", "limits": "There is no silicon channel, gate metal or fixed charge, and the layer was put at the interface by hand. The potentials have no explicit long-range electrostatics. PET-MAD's energies favour large dipoles more than r²SCAN's do, so it probably exaggerates differences between layers. The slab's free faces can set its gap. The melt's height is fixed by an assumed volume for each oxide, which the added thickness mostly repeats.", "note": "This is one small glass. Its step scatters from glass to glass by 0.6 to 1.2 V, depending on the layer, so only the mean of many is a prediction. A state's shares are as the DFT code divides it among the atoms, and another division would give other shares.", "zero_of_the_shifts": "The blank only adds HfO₂ to HfO₂, which should shift nothing, yet its vacuum step lies 0.26 ± 0.05 V from that of the stack with no layer, for an unknown cause. So the zero of these shifts is unsure by about that much, and those from the blank were mostly more negative than the measured ones. This layer's mean shift is negative from the blank and positive from the stack with no layer, so the calculation doesn't show which way it moves a threshold.", "threshold_shift_of_all_cells_V": {"mean": -0.252, "standard_error": 0.076, "cells": 128, "mean_from_the_stack_with_no_layer": 0.013}, "r2SCAN": {"vacuum_step_hafnia_less_silica_eV": -0.927, "slab_gap_eV": 4.315, "highest_filled_state_shares": {"O": 0.91, "Si": 0.0, "Hf": 0.03, "Lu": 0.05}, "lowest_empty_state_shares": {"O": 0.61, "Si": 0.07, "Hf": 0.11, "Lu": 0.21}, "threshold_shift_V": -0.931, "largest_force_left_eV_per_angstrom": 0.119, "dopants": {"Lu": {"effective_coordination_number": 4.97, "oxygen_bond_angstrom": 2.202, "share_of_its_oxygens_on_Si": 0.55, "share_of_its_oxygens_on_Hf": 0.59}}, "Si_O_Si_bridges": 40, "oxygens_on_one_Si": 17, "O_O_bonds": 0}, "structure_from_the_learned_potentials": {"cell_angstrom": [10.5, 10.5, 29.0], "elements": "O O Si O Si O O O O O Si Si O O O O O O O Si O O Si O O O O O Si O O O O Si O Si O Si O O Si O O O Si O O O Si O Si Si Si Si Si O O O O O O O O O Si Si Si Si O Si O Si Hf O O O Hf Hf O O O O O O Hf Hf O O O O O O O O O O O O O O O Hf Hf O O Hf Hf O O Hf Hf O O O Hf O O Hf Hf Hf O Hf O O O O O Hf O O Hf Hf O Hf O O O O Hf Hf O O Hf Hf O O O Lu O O O O Lu Lu Lu Lu Lu O O O O O Lu Lu", "tags": "00010011011110000011101100110101000001010110010010111111110011111000000011221221212122212111122122222211211112222122112211212112221121111212111211111111111111111111", "positions_angstrom": [[3.497, 2.172, 6.313], [4.709, 10.22, 8.64], [0.591, 2.062, 8.675], [7.398, 2.524, 9.27], [2.102, 1.363, 6.323], [1.678, 7.81, 5.216], [0.819, 2.444, 10.282], [3.114, 3.725, 11.06], [9.574, 1.588, 8.332], [8.588, 0.392, 10.558], [7.061, 4.018, 9.735], [8.866, 7.128, 12.191], [5.805, 3.946, 10.767], [1.025, 2.388, 5.658], [9.637, 4.157, 6.406], [4.038, 8.484, 5.868], [7.383, 0.137, 8.282], [5.687, 0.768, 6.473], [4.842, 8.549, 10.672], [5.902, 3.93, 16.627], [0.253, 5.837, 9.856], [10.448, 8.305, 8.948], [4.488, 1.028, 9.565], [8.292, 4.371, 10.752], [1.365, 6.654, 7.596], [8.922, 6.267, 8.027], [8.592, 7.119, 10.554], [2.388, 7.886, 9.861], [2.509, 8.99, 5.974], [9.138, 8.736, 12.415], [2.26, 10.498, 5.448], [3.032, 1.207, 10.226], [4.19, 7.248, 8.244], [8.236, 1.189, 9.15], [9.948, 6.637, 5.681], [6.011, 10.142, 7.615], [7.526, 5.428, 5.986], [3.95, 7.46, 9.86], [5.747, 3.474, 6.388], [4.187, 10.059, 12.766], [4.978, 2.168, 6.928], [7.312, 10.496, 15.333], [6.698, 2.197, 13.71], [4.911, 2.234, 8.571], [9.001, 5.64, 6.535], [7.627, 6.331, 12.979], [5.216, 6.1, 6.348], [1.629, 1.094, 7.872], [7.845, 1.21, 14.409], [0.963, 3.523, 8.035], [4.449, 4.645, 11.367], [9.667, 6.881, 9.343], [3.878, 9.105, 14.09], [2.272, 2.306, 11.131], [5.295, 9.799, 11.616], [4.196, 6.064, 10.656], [4.866, 4.625, 12.939], [5.242, 8.239, 14.226], [6.573, 4.87, 8.441], [2.074, 9.091, 7.526], [6.798, 9.565, 12.113], [5.442, 0.741, 10.832], [8.716, 0.641, 13.129], [1.884, 2.055, 12.632], [8.328, 10.082, 11.975], [6.244, 4.941, 6.834], [4.938, 7.596, 6.876], [1.471, 7.997, 8.521], [6.199, 8.6, 7.148], [1.042, 6.544, 5.997], [1.518, 5.007, 5.713], [0.704, 3.779, 6.433], [9.719, 9.628, 19.578], [4.125, 10.106, 15.402], [6.284, 6.66, 21.969], [9.784, 4.137, 21.78], [6.151, 9.692, 19.463], [8.034, 5.544, 22.262], [8.03, 9.424, 23.715], [7.971, 10.475, 20.126], [6.284, 4.135, 21.778], [4.781, 2.841, 19.731], [2.783, 6.659, 21.971], [5.324, 10.455, 17.713], [4.533, 5.545, 22.261], [1.032, 0.297, 22.247], [8.037, 6.985, 23.782], [7.026, 3.37, 17.826], [9.783, 1.416, 21.961], [10.235, 6.34, 12.634], [8.065, 4.96, 20.106], [0.91, 5.505, 20.113], [4.462, 0.158, 20.167], [4.531, 9.424, 23.719], [4.534, 6.984, 23.784], [4.534, 5.435, 20.1], [6.281, 9.388, 21.766], [4.532, 4.171, 23.73], [9.784, 6.662, 21.96], [4.531, 1.729, 23.776], [9.784, 9.39, 21.764], [6.284, 8.134, 23.352], [4.105, 6.648, 18.287], [10.053, 10.5, 17.793], [2.783, 9.385, 21.765], [6.196, 4.192, 19.573], [2.476, 4.142, 16.279], [0.657, 2.804, 16.512], [2.532, 8.273, 14.004], [1.032, 5.545, 22.26], [9.784, 8.132, 23.346], [1.034, 4.171, 23.732], [1.033, 1.728, 23.778], [7.486, 7.784, 15.634], [2.783, 8.134, 23.352], [2.782, 1.411, 21.96], [4.739, 8.209, 19.442], [3.876, 1.101, 16.836], [9.783, 2.878, 23.359], [6.283, 2.877, 23.358], [2.192, 6.203, 16.305], [0.828, 6.587, 17.883], [8.032, 4.17, 23.734], [9.518, 2.507, 18.627], [2.782, 4.135, 21.776], [2.341, 7.757, 18.709], [1.46, 4.495, 14.512], [4.532, 0.295, 22.246], [1.028, 6.983, 23.782], [6.283, 1.412, 21.963], [0.859, 1.615, 18.176], [3.018, 3.73, 19.703], [8.033, 1.728, 23.78], [2.91, 9.492, 19.594], [1.03, 10.421, 20.092], [1.197, 2.8, 19.806], [7.312, 8.955, 17.968], [1.032, 9.423, 23.718], [9.954, 4.173, 19.712], [8.033, 0.298, 22.246], [2.875, 2.625, 17.825], [4.974, 7.441, 16.703], [6.004, 9.129, 16.215], [2.783, 2.877, 23.356], [5.44, 5.064, 17.806], [4.455, 4.487, 15.63], [8.979, 2.039, 15.218], [0.549, 2.574, 14.265], [9.903, 7.922, 18.652], [2.64, 5.072, 18.246], [2.45, 0.116, 17.952], [0.012, 7.405, 16.111], [4.615, 2.822, 14.194], [1.184, 6.726, 14.484], [7.572, 4.087, 12.88], [6.182, 6.449, 14.768], [9.051, 8.784, 16.66], [10.021, 5.042, 17.822], [5.409, 2.368, 16.221], [9.556, 3.579, 13.064], [2.917, 2.175, 15.252], [7.031, 4.493, 15.494], [8.913, 3.45, 16.816], [10.417, 4.504, 11.332]]}, "structure_after_r2SCAN": {"cell_angstrom": [10.5, 10.5, 29.0], "elements": "O O Si O Si O O O O O Si Si O O O O O O O Si O O Si O O O O O Si O O O O Si O Si O Si O O Si O O O Si O O O Si O Si Si Si Si Si O O O O O O O O O Si Si Si Si O Si O Si Hf O O O Hf Hf O O O O O O Hf Hf O O O O O O O O O O O O O O O Hf Hf O O Hf Hf O O Hf Hf O O O Hf O O Hf Hf Hf O Hf O O O O O Hf O O Hf Hf O Hf O O O O Hf Hf O O Hf Hf O O O Lu O O O O Lu Lu Lu Lu Lu O O O O O Lu Lu", "tags": "00010011011110000011101100110101000001010110010010111111110011111000000011221221212122212111122122222211211112222122112211212112221121111212111211111111111111111111", "positions_angstrom": [[3.497, 2.172, 6.313], [4.709, 10.22, 8.64], [0.591, 2.062, 8.675], [7.412, 2.536, 9.276], [2.102, 1.363, 6.323], [1.678, 7.81, 5.216], [0.804, 2.441, 10.266], [3.123, 3.714, 11.029], [9.574, 1.588, 8.332], [8.555, 0.407, 10.564], [7.063, 4.027, 9.733], [8.666, 7.21, 12.114], [5.786, 3.953, 10.747], [1.025, 2.388, 5.658], [9.637, 4.157, 6.406], [4.038, 8.484, 5.868], [7.383, 0.137, 8.282], [5.687, 0.768, 6.473], [4.824, 8.57, 10.685], [5.612, 4.146, 16.487], [0.19, 5.869, 9.906], [10.448, 8.305, 8.948], [4.475, 1.037, 9.551], [8.256, 4.448, 10.744], [1.365, 6.654, 7.596], [8.922, 6.267, 8.027], [8.484, 7.223, 10.473], [2.382, 7.908, 9.86], [2.509, 8.99, 5.974], [9.027, 8.792, 12.4], [2.26, 10.498, 5.448], [3.022, 1.209, 10.228], [4.19, 7.248, 8.244], [8.236, 1.189, 9.15], [9.948, 6.637, 5.681], [6.011, 10.142, 7.615], [7.526, 5.428, 5.986], [3.943, 7.494, 9.848], [5.747, 3.474, 6.388], [4.018, 10.246, 12.609], [4.978, 2.168, 6.928], [7.142, 10.597, 15.259], [6.511, 2.27, 13.64], [4.911, 2.234, 8.571], [9.001, 5.64, 6.535], [7.405, 6.455, 12.871], [5.216, 6.1, 6.348], [1.629, 1.094, 7.872], [7.671, 1.324, 14.351], [0.963, 3.523, 8.035], [4.43, 4.671, 11.303], [9.627, 6.913, 9.343], [3.596, 9.348, 13.936], [2.244, 2.317, 11.109], [5.226, 9.864, 11.599], [4.159, 6.08, 10.606], [4.823, 4.724, 12.874], [4.9, 8.394, 14.068], [6.573, 4.87, 8.441], [2.074, 9.091, 7.526], [6.704, 9.64, 12.169], [5.463, 0.778, 10.787], [8.606, 0.729, 13.128], [1.788, 2.156, 12.604], [8.235, 10.152, 11.988], [6.244, 4.941, 6.834], [4.938, 7.596, 6.876], [1.471, 7.997, 8.521], [6.199, 8.6, 7.148], [1.042, 6.544, 5.997], [1.518, 5.007, 5.713], [0.704, 3.779, 6.433], [9.384, 9.929, 19.39], [3.878, 10.368, 15.22], [5.947, 6.994, 21.78], [9.447, 4.471, 21.59], [5.826, 9.979, 19.304], [7.697, 5.879, 22.072], [7.693, 9.758, 23.526], [7.641, 10.792, 19.934], [5.947, 4.47, 21.588], [4.464, 3.153, 19.603], [2.447, 6.993, 21.782], [5.008, 10.684, 17.542], [4.196, 5.88, 22.072], [0.695, 0.631, 22.058], [7.7, 7.319, 23.592], [6.731, 3.64, 17.695], [9.446, 1.75, 21.772], [10.014, 6.411, 12.581], [7.737, 5.302, 19.921], [0.578, 5.834, 19.92], [4.115, 0.457, 19.965], [4.194, 9.759, 23.53], [4.197, 7.318, 23.595], [4.213, 5.74, 19.905], [5.944, 9.722, 21.577], [4.195, 4.505, 23.541], [9.447, 6.996, 21.77], [4.194, 2.063, 23.587], [9.447, 9.725, 21.575], [5.947, 8.468, 23.163], [3.779, 6.924, 18.146], [9.723, 10.804, 17.622], [2.447, 9.72, 21.576], [5.882, 4.49, 19.406], [2.212, 4.406, 16.125], [0.388, 3.131, 16.395], [2.198, 8.609, 13.843], [0.695, 5.879, 22.071], [9.447, 8.467, 23.157], [0.697, 4.505, 23.543], [0.696, 2.062, 23.589], [7.146, 7.933, 15.522], [2.447, 8.468, 23.163], [2.446, 1.746, 21.771], [4.402, 8.498, 19.285], [3.554, 1.336, 16.722], [9.446, 3.212, 23.17], [5.946, 3.212, 23.168], [1.875, 6.442, 16.105], [0.504, 6.88, 17.692], [7.695, 4.505, 23.545], [9.206, 2.809, 18.468], [2.445, 4.469, 21.587], [2.031, 8.038, 18.5], [1.257, 4.691, 14.289], [4.195, 0.63, 22.056], [0.692, 7.318, 23.592], [5.946, 1.746, 21.774], [0.537, 1.9, 18.062], [2.697, 4.027, 19.541], [7.696, 2.063, 23.591], [2.579, 9.766, 19.424], [0.692, 10.756, 19.896], [0.869, 3.128, 19.651], [6.971, 9.173, 17.831], [0.695, 9.758, 23.529], [9.626, 4.498, 19.531], [7.696, 0.633, 22.057], [2.591, 2.891, 17.695], [4.637, 7.659, 16.537], [5.684, 9.314, 16.091], [2.446, 3.212, 23.166], [5.116, 5.31, 17.62], [4.2, 4.691, 15.455], [8.756, 2.176, 15.184], [0.392, 2.694, 14.236], [9.608, 8.227, 18.463], [2.314, 5.356, 18.07], [2.113, 0.366, 17.768], [-0.292, 7.704, 15.912], [4.382, 2.932, 14.082], [0.904, 6.991, 14.312], [7.386, 4.204, 12.871], [5.84, 6.605, 14.644], [8.703, 9.049, 16.475], [9.692, 5.344, 17.633], [5.125, 2.579, 16.115], [9.366, 3.661, 13.06], [2.621, 2.393, 15.143], [6.774, 4.64, 15.33], [8.608, 3.73, 16.643], [10.375, 4.559, 11.424]]}, "run_times": ["melt and quench of 2 cells with the learned potential PET-MAD, 64 runs (164 atoms): 2,737 to 4,659 s each on 4 vCPUs (AMD EPYC, Intel Xeon).", "r²SCAN relaxation, 128 runs (164 atoms): 130 to 1,307 s each on 16 vCPUs (AMD EPYC, Intel Xeon).", "HSE06 single point, 4 runs (164 atoms): 473 to 563 s each on 16 vCPUs (AMD EPYC)."]}